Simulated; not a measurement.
{"formula": "HgCd7Te8", "space_group": "F-43m", "property": "shifts of the vibrations at Γ with pressure", "method": {"name": "harmonic modes at Γ, from force constants by displacements in r²SCAN+rVV10, in cells with 2% less and more volume, with the shape and atoms relaxed", "program": "The DFT code, with our own scripts for the modes and their slopes", "known_error": "In our tests on 14 insulators without moments, half of 62 measured slopes, all under 10 cm⁻¹ per GPa, were met within 0.4, and nine in ten within 1.1."}, "notes": ["A Grüneisen parameter is −d ln ν/d ln V, and a slope is that times the frequency over the bulk modulus, both at zero pressure and 0 K.", "Under 50 cm⁻¹ neither a Grüneisen parameter nor a slope counts as a value, since a small error in the forces can change them much.", "In our tests, two codes' Grüneisen parameters differed by up to 0.15 for lines above 170 cm⁻¹, and mostly by up to 0.4 for those from 90 to 150, and none under 90 was compared. For a line near 90 cm⁻¹ that pressure softens fast, they were −5.9 and −4.4.", "Polar modes are taken at their transverse frequencies.", "The values leave out spin–orbit coupling.", "The remaining notes are on the crystal's structure and ground state.", "Without spin–orbit coupling, a narrow gap in r²SCAN+rVV10 of a compound of Sb, Te, Hg or Tl can be too wide as well as too narrow.", "With spin–orbit coupling a gap in r²SCAN+rVV10 is usually too narrow, so it needn't be nearer the real one than the gap without."], "caution": "The crystal's structure or ground state is in some doubt; see the notes after the results.", "structure": {"cell": {"a": 13.037}, "sites": [["Hg", "4a", 0, 0, 0], ["Cd", "4b", 0.5, 0.5, 0.5], ["Cd", "24g", 0.0003, 0.25, 0.25], ["Te", "16e", 0.375, 0.375, 0.375], ["Te", "16e", 0.8747, 0.8747, 0.8747]], "relaxed_in": "r²SCAN+rVV10", "starting_structure": "an ordered model of a disordered alloy, made by putting other elements into a structure from the Materials Project or the Crystallography Open Database and relaxing it with the learned potential PET-OMat"}, "values": {"highest_mode_slope_cm-1_per_GPa": 7.2, "highest_mode_gruneisen_parameter": 2.1, "least_gruneisen_parameter_of_modes_from_50_cm-1": 0.6, "modes": [{"frequency_cm-1": 21, "symmetry": "T2", "allowed_in": "Raman and infrared", "gruneisen_parameter": null, "slope_cm-1_per_GPa": null, "kinetic_energy_and_motion": "Hg 47%, Te 33%, Cd 20%"}, {"frequency_cm-1": 26, "symmetry": "E", "allowed_in": "Raman", "gruneisen_parameter": null, "slope_cm-1_per_GPa": null, "kinetic_energy_and_motion": "Cd 53%, Te 47%"}, {"frequency_cm-1": 27, "symmetry": "T1", "allowed_in": "neither Raman nor infrared", "gruneisen_parameter": null, "slope_cm-1_per_GPa": null, "kinetic_energy_and_motion": "Cd 53%, Te 47%"}, {"frequency_cm-1": 30, "symmetry": "T2", "allowed_in": "Raman and infrared", "gruneisen_parameter": null, "slope_cm-1_per_GPa": null, "kinetic_energy_and_motion": "Cd 57%, Te 41%"}, {"frequency_cm-1": 32, "symmetry": "T1", "allowed_in": "neither Raman nor infrared", "gruneisen_parameter": null, "slope_cm-1_per_GPa": null, "kinetic_energy_and_motion": "Cd 61%, Te 39%"}, {"frequency_cm-1": 100, "symmetry": "T2", "allowed_in": "Raman and infrared", "gruneisen_parameter": 0.8, "slope_cm-1_per_GPa": 1.9, "kinetic_energy_and_motion": "Cd 44%, Te 31%, Hg 24%"}, {"frequency_cm-1": 107, "symmetry": "A1", "allowed_in": "Raman", "gruneisen_parameter": 0.6, "slope_cm-1_per_GPa": 1.5, "kinetic_energy_and_motion": "Cd 61%, Te 39%"}, {"frequency_cm-1": 120, "symmetry": "T2", "allowed_in": "Raman and infrared", "gruneisen_parameter": 1.4, "slope_cm-1_per_GPa": 3.9, "kinetic_energy_and_motion": "Cd 47%, Te 38%"}, {"frequency_cm-1": 130, "symmetry": "A1", "allowed_in": "Raman", "gruneisen_parameter": 1.5, "slope_cm-1_per_GPa": 4.5, "kinetic_energy_and_motion": "Te 100%"}, {"frequency_cm-1": 130, "symmetry": "E", "allowed_in": "Raman", "gruneisen_parameter": 1.4, "slope_cm-1_per_GPa": 4.3, "kinetic_energy_and_motion": "Te 100%"}, {"frequency_cm-1": 133, "symmetry": "T2", "allowed_in": "Raman and infrared", "gruneisen_parameter": 1.7, "slope_cm-1_per_GPa": 5.2, "kinetic_energy_and_motion": "Cd 66%, Te 33%; stretches Cd–Te"}, {"frequency_cm-1": 142, "symmetry": "T2", "allowed_in": "Raman and infrared", "gruneisen_parameter": 1.9, "slope_cm-1_per_GPa": 6.2, "kinetic_energy_and_motion": "Te 50%, Cd 49%; stretches Cd–Te"}, {"frequency_cm-1": 145, "symmetry": "T1", "allowed_in": "neither Raman nor infrared", "gruneisen_parameter": 2.0, "slope_cm-1_per_GPa": 6.6, "kinetic_energy_and_motion": "Te 53%, Cd 47%; stretches Cd–Te"}, {"frequency_cm-1": 145, "symmetry": "E", "allowed_in": "Raman", "gruneisen_parameter": 2.0, "slope_cm-1_per_GPa": 6.6, "kinetic_energy_and_motion": "Te 53%, Cd 47%; stretches Cd–Te"}, {"frequency_cm-1": 146, "symmetry": "T2", "allowed_in": "Raman and infrared", "gruneisen_parameter": 1.8, "slope_cm-1_per_GPa": 6.2, "kinetic_energy_and_motion": "Te 63%, Cd 36%; stretches Cd–Te"}, {"frequency_cm-1": 146, "symmetry": "A1", "allowed_in": "Raman", "gruneisen_parameter": 1.8, "slope_cm-1_per_GPa": 6.2, "kinetic_energy_and_motion": "Te 61%, Cd 39%; stretches Cd–Te"}, {"frequency_cm-1": 148, "symmetry": "T2", "allowed_in": "Raman and infrared", "gruneisen_parameter": 2.0, "slope_cm-1_per_GPa": 7.0, "kinetic_energy_and_motion": "Te 60%, Cd 40%; stretches Cd–Te"}, {"frequency_cm-1": 149, "symmetry": "T1", "allowed_in": "neither Raman nor infrared", "gruneisen_parameter": 2.1, "slope_cm-1_per_GPa": 7.2, "kinetic_energy_and_motion": "Te 61%, Cd 39%; stretches Cd–Te"}], "bulk_modulus_GPa": 43}, "ground_state": {"method": "r²SCAN+rVV10", "program": "dft", "energy_above_hull_meV_per_atom": 2, "magnetic_order": "none"}, "notes_on_the_results": {"notes": ["A separate calculation of its harmonic spectrum, by frozen waves, found no imaginary mode at its own wavevectors.", "The remaining notes are on the crystal's structure and ground state.", "The ground state's band edges weren't searched for again with spin–orbit coupling, so its gap with that may be too wide."]}, "run_times": {"this_property": ["r²SCAN+rVV10 relaxation in a fixed cell, 3 runs (16 atoms, 4×4×4 k-mesh, 1 step): 10 to 12 s each on 16 vCPUs (AMD EPYC), summing to 34 s.", "r²SCAN+rVV10 finite-difference Γ-point phonons with their ground state, 4 runs (16 atoms): from 1.9 min (4×4×4 k-mesh) to 6.2 min (6×6×6 k-mesh) on 16 vCPUs (AMD EPYC), summing to 20 min.", "Together these used 5.4 vCPU-hours."]}}